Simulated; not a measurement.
{"formula": "FePd3", "space_group": "P6_3/mmc", "property": "magnetic moments under pressure", "method": {"name": "r²SCAN, from cells of slightly less and more volume with the shape and atoms relaxed, at 0 K", "program": "dft", "known_error": "In our tests of r²SCAN on three strongly magnetic metals, the net moment's fall with pressure was within 12% of the measured one in two of them, but three times too small in YFe₂, and in 29 crystals whose d ln m/d ln V was 1 or more, another meta-GGA found no magnetic order in half, and typically differed by a factor of two in the rest."}, "notes": ["The remaining notes are on the crystal's structure and ground state.", "r²SCAN puts the magnetic metals Cr, Fe and Co too low in energy beside many of their compounds, so one that has been made can seem unstable, most of all where that element is among its competing phases.", "r²SCAN can give a metal moments that are too large, or that the real one lacks, and can choose the wrong order."], "caution": "The crystal's structure or ground state is in some doubt; see the notes after the results.", "values": {"log_moment_slope_with_log_volume": 0.05, "hydrostatic_bulk_modulus_GPa": 184}, "measured": ["Measured on Pd3Fe (atomically ordered cubic (Cu3Au type), Pm-3m): bulk modulus 188 GPa (single crystal, high-pressure single-crystal neutron diffraction)."], "structure": {"cell": {"a": 5.496, "c": 4.402}, "sites": [["Fe", "2c", "1/3", "2/3", 0.25], ["Pd", "6h", 0.831, 0.662, 0.25]], "relaxed_in": "r²SCAN", "starting_structure": "a calculated one from the Alexandria database"}, "ground_state": {"method": "r²SCAN", "program": "dft", "energy_above_hull_meV_per_atom": 10, "magnetic_order": "ferromagnetic"}, "notes_on_the_results": {"notes": ["With 2% less and more volume (steps of 0.02 in ln V), and the shape and atoms relaxed, in the same magnetic order, the pressure changes by +3.87 and −3.48 GPa, which is a bulk modulus of 184 GPa. Each 1% of volume changes a by 0.36% and c by 0.28%.", "The integral of the spin density's size, which is 1.19 μB per atom, changes by −0.11% when squeezed and by +0.10% when stretched, so d ln m/d ln V is 0.05. The net moment changes by −0.001 and +0.001 μB per formula unit.", "The remaining notes are on the crystal's structure and ground state.", "Another structure of this formula, one from the Materials Project in space group Pm-3m, lies 8 meV per atom below the crystal."]}, "run_times": {"this_property": ["r²SCAN relaxation in a fixed cell, 7 runs (8 atoms, 891 k-points, spin-polarised): from 9 s (1 step) to 34 s (3 steps) on 16 vCPUs, summing to 1.9 min."]}}